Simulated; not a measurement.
{"formula": "RbKFeCl4", "space_group": "P2_1", "property": "band gap", "method": {"name": "HSE06, without phonons or spin–orbit coupling", "program": "dft", "known_error": "In our tests on 44 magnetic insulators of 3d metals, HSE06 missed the measured gap, mostly an edge of absorption, by 0.7 eV on average, and was usually too wide."}, "notes": ["Excitations within a partly filled d shell can absorb light far below this gap.", "Coordinates of k are in the reciprocal axes of the conventional cell.", "The remaining notes are on the crystal's structure and ground state.", "r²SCAN+U+rVV10 can choose the wrong magnetic order, or give one to a crystal that really has none.", "With a U, an order of the d orbitals can distort a crystal far more than it really does."], "caution": "The crystal's structure or ground state is in some doubt; see the notes after the results.", "structure": {"cell": {"a": 7.002, "b": 7.038, "c": 8.862, "beta": 109.01}, "sites": [["Rb", "2a", 0.2266, 0, 0.4312], ["K", "2a", 0.2861, 0.9988, 0.9474], ["Fe", "2a", 0.2721, 0.5174, 0.1927], ["Cl", "2a", 0.0852, 0.5703, 0.9299], ["Cl", "2a", 0.089, 0.5161, 0.3667], ["Cl", "2a", 0.4859, 0.2574, 0.2466], ["Cl", "2a", 0.4881, 0.2609, 0.7475]], "relaxed_in": "r²SCAN+U+rVV10 (U = 2.5 eV on Fe)", "starting_structure": "a calculated one from the Alexandria database"}, "values": {"band_gap_eV": 3.69, "gap_type": "indirect, but nearly direct", "valence_top_at": "zone-boundary point k = (0.5, 0.5, −0.5)", "conduction_bottom_at": "Γ", "least_direct_gap_eV": 3.71, "least_direct_gap_at": "zone-boundary point k = (0.5, 0.5, −0.5)", "sizes_of_the_largest_moments_within_atomic_spheres_μB": {"Fe": 3.48}}, "ground_state": {"method": "r²SCAN+U+rVV10", "program": "dft", "energy_above_hull_meV_per_atom": 35, "band_gap_eV": 2.97, "magnetic_order": "antiferromagnetic", "kind_of_order_is_decided_in_this_method": false}, "notes_on_the_results": {"notes": ["The remaining notes are on the crystal's structure and ground state.", "The crystal's relaxation began in space group P2_1/m with 14 atoms in the primitive cell, and didn't keep that symmetry.", "The magnetic order is undecided, since the lowest states are too close to rank with confidence."]}, "run_times": {"this_property": ["HSE06 single point with band energies (14 atoms, 3×3×3 k-mesh, bands at 7 k-points, spin-polarised): 2.3 min on 16 vCPUs (Intel Xeon)."]}}